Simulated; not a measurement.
{"material": "amorphous SiO₂/largely crystalline HfO₂ with an oxide layer of 75% Ca and 25% V", "family": "dipole layers between amorphous silica and largely crystalline hafnia", "design": {"dopant": "Ca", "codopant": "V", "share": 25}, "added_cations_1e14_per_cm2": {"Ca": 5.44, "V": 1.81}, "method": "Learned potentials made this structure. NEP89 quenched the two films, and PET-MAD relaxed them, and then, with every mass set to 25 u, melted the middle of the stack at 5000 K, held it at 3200 K for 4.5 ps, cooled it to 1400 K in 9 ps and then to 100 K, and relaxed it. r²SCAN at 500 eV (PAW, Γ point, dipole correction) then relaxed it for up to 12 steps, towards 0.12 eV/Å. Atoms tagged 0 stayed where the potentials put them, and those tagged 2 moved as one body. The undoped stacks' and crystalline oxides' values were calculated beforehand in the DFT code, with the same PAW files. A threshold shift is the vacuum step of a blank, which is the same stack with a layer of HfO₂, less this stack's.", "check_against_measurements": "This method missed its check: for six elements, differences between mean shifts were 0.32 V off, where 0.25 was allowed and predicting no change gives 0.44. That supports a large change's direction, and not its size. The other quantities are unchecked. No measured shift was compared for Ca. No measured shift was compared for V.", "limits": "There is no silicon channel, gate metal or fixed charge, and the layer was put at the interface by hand. The potentials have no explicit long-range electrostatics. PET-MAD's energies favour large dipoles more than r²SCAN's do, so it probably exaggerates differences between layers. The slab's free faces can set its gap. The melt's height is fixed by an assumed volume for each oxide, which the added thickness mostly repeats.", "note": "This is one small glass. Its step scatters from glass to glass by 0.6 to 1.2 V, depending on the layer, so only the mean of many is a prediction. A state's shares are as the DFT code divides it among the atoms, and another division would give other shares.", "zero_of_the_shifts": "The blank only adds HfO₂ to HfO₂, which should shift nothing, yet its vacuum step lies 0.26 ± 0.05 V from that of the stack with no layer, for an unknown cause. So the zero of these shifts is unsure by about that much, and those from the blank were mostly more negative than the measured ones.", "threshold_shift_of_all_cells_V": {"mean": -0.585, "standard_error": 0.078, "cells": 127, "mean_from_the_stack_with_no_layer": -0.326}, "r2SCAN": {"vacuum_step_hafnia_less_silica_eV": -0.635, "slab_gap_eV": 2.168, "highest_filled_state_shares": {"O": 0.95, "Si": 0.0, "Hf": 0.04, "Ca": 0.0, "V": 0.0}, "lowest_empty_state_shares": {"O": 0.25, "Si": 0.0, "Hf": 0.02, "Ca": 0.01, "V": 0.72}, "threshold_shift_V": -1.068, "largest_force_left_eV_per_angstrom": 0.97, "dopants": {"Ca": {"effective_coordination_number": 5.64, "oxygen_bond_angstrom": 2.404, "share_of_its_oxygens_on_Si": 0.47, "share_of_its_oxygens_on_Hf": 0.68}, "V": {"effective_coordination_number": 3.94, "oxygen_bond_angstrom": 1.751, "share_of_its_oxygens_on_Si": 0.22, "share_of_its_oxygens_on_Hf": 0.56}}, "Si_O_Si_bridges": 42, "oxygens_on_one_Si": 13, "O_O_bonds": 0}, "structure_from_the_learned_potentials": {"cell_angstrom": [10.5, 10.5, 29.0], "elements": "O O O O O Si Si Si Si O Si Si O O O O O O O O Si Si O O Si Si O O O O Si O O Si Si O O Si O O Si Si Si Si O Si O O O O O O Si Si O O O Si O O O O O Si O O O O O Si O O Hf O Hf Hf Hf Hf O O O O O O O O O O O Hf O O O O O O O O O O O O O O Hf Hf Hf O O O O O Hf Hf Hf O O O O O Hf Hf Hf Hf Hf Hf O Hf O Hf Hf O O O O O Hf Hf O O Hf O O O O O Ca O V O O O Ca Ca Ca O Ca Ca O O O O V", "tags": "0110100111100100111001010110001111000011111110111000011100000000001110012211112111212112212221211212122112122121212112121221222211221111212221121111111111111111111", "positions_angstrom": [[1.5, 6.109, 8.695], [0.986, 2.546, 15.296], [7.793, 8.447, 14.937], [9.453, 1.032, 5.368], [8.668, 5.909, 15.294], [4.208, 8.184, 6.374], [9.647, 2.476, 6.163], [0.032, 3.855, 15.093], [7.552, 6.87, 14.59], [5.059, 0.075, 11.463], [8.248, 4.635, 9.494], [3.072, 6.487, 8.562], [7.533, 4.379, 8.065], [7.228, 4.083, 12.757], [8.498, 3.562, 5.75], [2.8, 2.696, 7.688], [2.181, 1.241, 10.006], [1.975, 1.33, 12.725], [4.021, 10.032, 19.536], [9.347, 2.106, 7.726], [7.524, 4.675, 6.478], [8.236, 2.996, 13.402], [7.769, 8.031, 7.807], [8.392, 1.821, 12.307], [6.704, 9.218, 7.837], [0.033, 6.64, 9.012], [3.443, 4.362, 14.574], [3.265, 4.152, 5.603], [8.193, 6.123, 6.094], [9.105, 8.671, 5.567], [1.779, 0.416, 11.387], [7.3, 6.663, 12.973], [9.012, 0.654, 9.908], [8.103, 1.79, 10.724], [9.963, 10.041, 5.88], [0.976, 9.902, 5.36], [5.645, 8.907, 6.652], [2.952, 1.328, 8.552], [6.616, 1.495, 10.177], [4.339, 9.51, 13.888], [4.081, 6.531, 11.621], [4.286, 9.433, 12.285], [8.692, 9.278, 13.762], [6.789, 5.45, 12.04], [9.662, 5.302, 9.23], [2.338, 2.895, 6.131], [7.707, 9.842, 12.662], [3.559, 6.556, 10.107], [7.385, 5.565, 10.528], [3.351, 7.867, 7.727], [0.69, 3.065, 5.999], [9.98, 10.101, 7.502], [4.397, 5.188, 6.242], [5.54, 0.305, 9.95], [6.084, 9.354, 9.362], [5.171, 5.39, 11.905], [5.934, 4.643, 6.038], [2.359, 10.478, 5.976], [3.961, 5.355, 7.81], [3.424, 9.337, 5.554], [2.252, 0.192, 7.608], [2.692, 1.472, 5.381], [4.458, 0.77, 8.816], [8.807, 7.499, 6.7], [10.143, 7.243, 7.564], [4.354, 6.725, 5.627], [10.457, 7.616, 10.246], [9.554, 10.483, 14.589], [8.531, 3.235, 10.208], [9.003, 0.622, 8.284], [7.481, 0.161, 7.854], [0.366, 10.209, 11.583], [3.924, 5.014, 23.211], [5.074, 3.263, 23.636], [8.072, 8.492, 19.389], [7.311, 4.4, 16.018], [3.195, 9.138, 15.447], [0.182, 10.195, 18.433], [10.324, 3.272, 23.64], [1.542, 10.259, 19.975], [1.426, 4.761, 17.818], [9.221, 8.966, 17.698], [2.632, 3.27, 23.586], [1.546, 9.093, 14.348], [5.395, 5.014, 21.822], [1.417, 3.204, 19.976], [9.615, 3.906, 16.467], [5.394, 8.516, 21.819], [10.321, 10.271, 23.634], [5.611, 3.124, 18.336], [7.879, 10.27, 23.585], [7.921, 8.519, 21.628], [5.395, 1.517, 21.817], [9.622, 1.327, 17.853], [2.63, 10.267, 23.582], [0.942, 5.247, 14.887], [4.032, 8.805, 17.382], [2.674, 1.522, 21.627], [9.631, 8.158, 13.106], [2.672, 8.521, 21.622], [1.66, 1.514, 18.001], [5.072, 10.266, 23.632], [5.069, 6.764, 23.634], [9.276, 3.442, 19.399], [2.523, 5.084, 19.492], [1.26, 10.272, 22.109], [2.985, 1.438, 19.507], [7.923, 5.018, 21.63], [10.32, 6.768, 23.636], [7.004, 4.942, 17.923], [7.878, 6.772, 23.585], [2.587, 0.506, 15.604], [6.513, 3.266, 22.11], [8.186, 1.548, 19.476], [1.263, 3.272, 22.111], [4.477, 1.461, 18.093], [6.868, 6.771, 20.068], [7.924, 1.522, 21.629], [6.723, 10.422, 19.631], [7.882, 3.27, 23.587], [0.308, 3.094, 18.154], [3.922, 8.515, 23.208], [9.172, 8.519, 23.213], [8.088, 5.192, 19.599], [6.509, 6.766, 22.11], [9.176, 5.018, 23.214], [2.628, 6.771, 23.578], [3.928, 1.516, 23.21], [1.493, 6.81, 20.024], [1.027, 0.587, 14.303], [6.511, 10.267, 22.11], [0.144, 8.521, 21.823], [3.886, 3.521, 19.372], [6.777, 3.238, 20.035], [3.778, 6.572, 18.942], [5.344, 3.776, 16.464], [9.176, 1.521, 23.214], [2.778, 8.36, 19.301], [0.146, 1.525, 21.823], [2.673, 5.016, 21.625], [1.258, 6.77, 22.107], [5.864, 10.468, 16.672], [7.605, 2.659, 14.859], [0.144, 5.02, 21.821], [2.799, 6.336, 12.673], [9.277, 10.24, 19.893], [10.39, 6.949, 17.128], [7.208, 2.038, 17.782], [2.602, 5.709, 14.402], [1.435, 8.641, 17.797], [9.214, 6.702, 19.037], [4.788, 7.946, 11.896], [3.294, 2.525, 16.129], [1.068, 8.059, 12.22], [5.196, 6.719, 17.253], [2.791, 9.58, 11.607], [8.845, 8.974, 11.011], [7.988, 0.628, 16.174], [9.705, 3.63, 13.707], [6.436, 8.442, 18.151], [3.205, 6.917, 15.458], [6.28, 6.12, 15.331], [5.405, 9.886, 18.135]]}, "structure_after_r2SCAN": {"cell_angstrom": [10.5, 10.5, 29.0], "elements": "O O O O O Si Si Si Si O Si Si O O O O O O O O Si Si O O Si Si O O O O Si O O Si Si O O Si O O Si Si Si Si O Si O O O O O O Si Si O O O Si O O O O O Si O O O O O Si O O Hf O Hf Hf Hf Hf O O O O O O O O O O O Hf O O O O O O O O O O O O O O Hf Hf Hf O O O O O Hf Hf Hf O O O O O Hf Hf Hf Hf Hf Hf O Hf O Hf Hf O O O O O Hf Hf O O Hf O O O O O Ca O V O O O Ca Ca Ca O Ca Ca O O O O V", "tags": "0110100111100100111001010110001111000011111110111000011100000000001110012211112111212112212221211212122112122121212112121221222211221111212221121111111111111111111", "positions_angstrom": [[1.5, 6.109, 8.695], [0.876, 2.984, 14.982], [7.44, 9.147, 14.175], [9.453, 1.032, 5.368], [8.564, 6.693, 14.91], [4.208, 8.184, 6.374], [9.647, 2.476, 6.163], [-0.028, 4.291, 14.704], [7.38, 7.507, 14.142], [5.052, 0.196, 11.449], [8.303, 4.371, 9.507], [3.072, 6.487, 8.562], [7.533, 4.379, 8.065], [7.052, 4.505, 13.122], [8.498, 3.562, 5.75], [2.8, 2.696, 7.688], [2.222, 1.467, 9.998], [2.396, 1.662, 12.769], [4.052, 10.668, 19.044], [9.347, 2.106, 7.726], [7.524, 4.675, 6.478], [8.184, 3.312, 13.376], [7.769, 8.031, 7.807], [8.102, 2.123, 12.377], [6.704, 9.218, 7.837], [-0.013, 6.56, 8.995], [3.33, 4.703, 14.406], [3.265, 4.152, 5.603], [8.193, 6.123, 6.094], [9.105, 8.671, 5.567], [1.997, 0.82, 11.466], [7.241, 7.037, 12.499], [9.143, 0.572, 9.858], [8.076, 1.45, 10.866], [9.963, 10.041, 5.88], [0.976, 9.902, 5.36], [5.645, 8.907, 6.652], [2.952, 1.328, 8.552], [6.645, 1.459, 10.029], [4.146, 9.661, 13.842], [4.049, 6.755, 11.56], [4.201, 9.606, 12.258], [8.562, 9.877, 13.137], [6.702, 5.591, 11.961], [9.663, 5.191, 9.246], [2.338, 2.895, 6.131], [7.828, 10.422, 11.775], [3.606, 6.684, 10.045], [7.397, 5.355, 10.524], [3.351, 7.867, 7.727], [0.69, 3.065, 5.999], [9.98, 10.101, 7.502], [4.397, 5.188, 6.242], [5.547, 0.319, 9.927], [6.078, 9.315, 9.368], [5.097, 5.576, 11.862], [5.934, 4.643, 6.038], [2.359, 10.478, 5.976], [3.961, 5.355, 7.81], [3.424, 9.337, 5.554], [2.252, 0.192, 7.608], [2.692, 1.472, 5.381], [4.458, 0.77, 8.816], [8.807, 7.499, 6.7], [10.143, 7.243, 7.564], [4.354, 6.725, 5.627], [10.266, 7.578, 10.19], [9.33, 10.944, 14.125], [8.532, 2.97, 10.197], [9.003, 0.622, 8.284], [7.481, 0.161, 7.854], [0.522, 10.875, 11.893], [3.947, 5.619, 22.705], [5.097, 3.868, 23.129], [8.131, 9.149, 18.889], [7.271, 4.978, 15.496], [2.877, 9.399, 15.411], [0.27, 10.807, 17.889], [10.346, 3.878, 23.133], [1.572, 10.841, 19.475], [1.354, 5.408, 17.358], [9.348, 9.556, 17.152], [2.654, 3.876, 23.08], [1.244, 9.352, 14.216], [5.417, 5.62, 21.316], [1.436, 3.801, 19.469], [9.576, 4.59, 16.047], [5.416, 9.121, 21.313], [10.343, 10.877, 23.128], [5.653, 3.649, 17.86], [7.901, 10.875, 23.079], [7.943, 9.125, 21.122], [5.418, 2.123, 21.31], [9.621, 1.904, 17.378], [2.652, 10.873, 23.076], [0.813, 5.701, 14.418], [4.177, 9.235, 17.098], [2.696, 2.128, 21.121], [9.349, 8.61, 12.601], [2.694, 9.127, 21.116], [1.664, 2.098, 17.542], [5.094, 10.872, 23.126], [5.091, 7.37, 23.128], [9.279, 4.02, 18.889], [2.526, 5.673, 18.981], [1.282, 10.878, 21.603], [2.953, 2.07, 19.042], [7.945, 5.624, 21.124], [10.342, 7.374, 23.129], [7.01, 5.456, 17.422], [7.9, 7.378, 23.079], [2.307, 0.766, 15.438], [6.535, 3.872, 21.604], [8.224, 2.06, 19.042], [1.285, 3.878, 21.605], [4.455, 2.027, 17.673], [6.837, 7.419, 19.431], [7.946, 2.127, 21.122], [6.812, 10.919, 19.434], [7.904, 3.875, 23.08], [0.316, 3.673, 17.64], [3.944, 9.121, 22.702], [9.195, 9.124, 22.707], [8.131, 5.754, 19.1], [6.531, 7.371, 21.604], [9.198, 5.624, 22.708], [2.65, 7.376, 23.072], [3.95, 2.121, 22.704], [1.513, 7.412, 19.517], [0.88, 0.895, 14.009], [6.533, 10.873, 21.603], [0.166, 9.127, 21.317], [3.909, 4.115, 18.82], [6.798, 3.87, 19.533], [3.857, 7.126, 18.563], [5.474, 4.133, 15.927], [9.198, 2.127, 22.708], [2.854, 8.918, 18.91], [0.168, 2.13, 21.317], [2.696, 5.622, 21.119], [1.28, 7.376, 21.6], [5.365, 11.194, 16.006], [7.775, 2.985, 14.886], [0.166, 5.626, 21.315], [2.718, 6.696, 12.511], [9.377, 10.796, 19.379], [10.382, 7.397, 16.565], [7.032, 2.219, 17.498], [2.514, 6.065, 14.21], [1.59, 9.221, 17.29], [9.199, 7.27, 18.48], [4.78, 8.157, 11.804], [3.582, 2.598, 15.457], [0.901, 8.429, 12.048], [5.598, 7.397, 17.235], [2.739, 9.805, 11.508], [8.193, 8.345, 10.707], [7.834, 0.746, 15.905], [9.623, 4.08, 13.334], [6.717, 9.474, 17.417], [2.951, 7.236, 15.34], [6.148, 6.763, 14.924], [5.296, 10.625, 17.578]]}, "run_times": ["melt and quench of 2 cells with the learned potential PET-MAD, 64 runs (163 atoms): 2,409 to 5,309 s each on 4 vCPUs (AMD EPYC, Intel Xeon).", "r²SCAN relaxation, 127 runs (163 atoms): 123 to 1,104 s each on 16 vCPUs (AMD EPYC, Intel Xeon).", "HSE06 single point, 4 runs (163 atoms): 705 to 958 s each on 16 vCPUs (AMD EPYC, Intel Xeon)."]}